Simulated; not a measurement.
{"formula": "Ce2Rh3Sn5", "space_group": "Cmc2_1", "property": "Mössbauer parameters", "of": {"nucleus": "119Sn"}, "method": {"name": "r²SCAN", "program": "dft", "known_error": "In our tests its isomer shifts missed 27 measured ones by 0.12 mm/s on average, and its splittings were typically a quarter off, and too large for tin(II)."}, "notes": ["The parameters are for atoms at rest. Velocities are for the γ ray of 23.87 keV. The splitting has the sign of eQVzz, for the excited level's tabulated quadrupole moment Q of −132 mb (Stone, IAEA, INDC(NDS)-0833, 2021). A site's number counts its element's sites in the structure's order.", "The hyperfine field rests on the calculated magnetic order, leaves out its orbital and dipolar parts, and isn't given as a value. At Sb in Pd₂MnSb it was 15% too large (Phys. Rev. C 13, OSTI 7362589).", "The isomer shift is against CaSnO₃ or SnO₂, from the density at the nucleus by a straight line that is fitted to the measured shifts of 27 sites. How well it ranks similar crystals hasn't been tested.", "Spin–orbit coupling is left out, which can move the gradients at and beside Ce and Sn. In our tests it moved some heavy elements' by next to nothing, and Bi's in Bi₂Se₃ by over half.", "The gradients are those of the magnetic state, whose order, uneven filling of the orbitals or slight distortion can give a site a gradient or an asymmetry that the structure's symmetry forbids.", "The remaining notes are on the crystal's structure and ground state.", "r²SCAN leaves the 4f electron of trivalent Ce at the Fermi level, which can make an insulator a metal. A partly filled 4f shell has several states in r²SCAN, and a calculation can end in one that is up to 0.1 eV per atom above the lowest.", "r²SCAN can give a metal moments that are too large, or that the real one lacks, and can choose the wrong order."], "caution": "The crystal's structure or ground state is in some doubt; see the notes after the results.", "structure": {"cell": {"a": 4.52, "b": 26.547, "c": 7.255}, "sites": [["Ce", "4a", 0, 0.0257, 0], ["Ce", "4a", 0, 0.329, 0.0324], ["Rh", "4a", 0, 0.105, 0.7554], ["Rh", "4a", 0, 0.277, 0.5397], ["Rh", "4a", 0, 0.4487, 0.7802], ["Sn", "4a", 0, 0.0957, 0.3786], ["Sn", "4a", 0, 0.2058, 0.8295], ["Sn", "4a", 0, 0.2105, 0.2491], ["Sn", "4a", 0, 0.3781, 0.5008], ["Sn", "4a", 0, 0.4521, 0.1627]], "relaxed_in": "r²SCAN", "starting_structure": "a calculated one from the Open Quantum Materials Database"}, "values": {"sites": {"Sn1": {"isomer_shift_mm_per_s": 1.97, "quadrupole_splitting_mm_per_s": -1.86, "Vzz_1e21_V_per_m2": 22.3, "asymmetry": 0.18, "Vzz_axis": "at 86° to its shortest bond (to Rh)", "contact_hyperfine_field_T": null}, "Sn2": {"isomer_shift_mm_per_s": 1.81, "quadrupole_splitting_mm_per_s": -0.68, "Vzz_1e21_V_per_m2": 7.84, "asymmetry": 0.53, "Vzz_axis": "towards a neighbouring Rh", "contact_hyperfine_field_T": null}, "Sn3": {"isomer_shift_mm_per_s": 1.93, "quadrupole_splitting_mm_per_s": -0.97, "Vzz_1e21_V_per_m2": 11.6, "asymmetry": 0.24, "Vzz_axis": "at 88° to its shortest bond (to Rh)", "contact_hyperfine_field_T": null}, "Sn4": {"isomer_shift_mm_per_s": 1.93, "quadrupole_splitting_mm_per_s": 1.15, "Vzz_1e21_V_per_m2": -13.6, "asymmetry": 0.33, "Vzz_axis": "at 23° to its shortest bond (to Rh)", "contact_hyperfine_field_T": null}, "Sn5": {"isomer_shift_mm_per_s": 1.76, "quadrupole_splitting_mm_per_s": -0.35, "Vzz_1e21_V_per_m2": 4.25, "asymmetry": 0.21, "Vzz_axis": "at 87° to its shortest bond (to Rh)", "contact_hyperfine_field_T": null}}, "mean_isomer_shift_mm_per_s": 1.88}, "ground_state": {"method": "r²SCAN", "program": "dft", "energy_above_hull_meV_per_atom": 0, "magnetic_order": "antiferromagnetic", "kind_of_order_is_decided_in_this_method": false}, "notes_on_the_results": {"notes": ["At Sn1 the calculation gives a contact hyperfine field of size 0.7 to 1.9 T.", "At Sn2 the calculation gives a contact hyperfine field of size 0.0 to 0.5 T.", "At Sn3 the calculation gives a contact hyperfine field of size 0.7 to 1.1 T.", "At Sn4 the calculation gives a contact hyperfine field of size 0.5 to 0.7 T.", "At Sn5 the calculation gives a contact hyperfine field of size 0.1 T.", "The remaining notes are on the crystal's structure and ground state.", "Learned potentials relaxed some other structures of this formula and put them higher, and DFT didn't calculate them, so one may still be lower.", "The magnetic order is undecided, since the lowest states are too close to rank with confidence."]}, "run_times": {"this_property": ["r²SCAN single point with electric field gradients (40 atoms, 135 k-points, spin-polarised): 37 min on 32 vCPUs (AMD EPYC).", "r²SCAN single point with electric field gradients (40 atoms, 63 k-points, spin-polarised): 38 min on 16 vCPUs (AMD EPYC).", "r²SCAN single point with electric field gradients, with its SCF unconverged (40 atoms, 63 k-points, spin-polarised): 38 min on 16 vCPUs (AMD EPYC).", "r²SCAN single point, with its SCF unconverged (40 atoms, 144 k-points, spin-polarised): 42 min on 32 vCPUs (AMD EPYC).", "r²SCAN single point, out of memory (40 atoms, 144 k-points, spin-polarised): 5 s on 32 vCPUs (AMD EPYC).", "r²SCAN single point (40 atoms, 144 k-points, spin-polarised): 63 min on 32 vCPUs (AMD EPYC).", "Together these used 96 vCPU-hours."]}}